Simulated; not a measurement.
{"formula": "Rb4Tb3NpS8", "space_group": "R-3m", "property": "magnetic ground state among collinear orders", "method": {"name": "r²SCAN+rVV10", "program": "our DFT code", "known_error": "On compounds of Ce, Yb and the actinides in our tests, it told rightly whether a magnet has a net moment or is an antiferromagnet in 29 of 41, and gave moments to 30 of 43 that have no magnetic order."}, "notes": ["The moments are spins alone, and a site's is that within a sphere whose radius is about 0.4 of its atom's shortest bond.", "The values with spin–orbit coupling rest on a further run, with no atom moved and the spins started along c. All the others leave it out. That run, and the one without it on the same k-points, are VASP's in r²SCAN, since our DFT code can't add it with our PAW files that hold 4f electrons in the core. VASP's hold them there too. A small change in an actinide's spin doesn't show that the coupling matters little.", "Tb is calculated as trivalent, with its 4f electrons held in the core, so their moment and levels are left out. Its PAW file is pslibrary's, regenerated with an added f projector that was set by agreement with VASP.", "A partly filled 5f shell has several states in r²SCAN, and a calculation can end in one that is up to 0.1 eV per atom above the lowest, with another gap and another ranking of the magnetic orders.", "The moments on neptunium are the spins alone, without the orbital moment, which opposes the spin and is usually as large or larger. The real moments on neptunium, and their order, may be quite different, or they may vanish.", "r²SCAN puts the filled 5f levels of neptunium too high and the empty ones too low, so the real gap may be much wider than r²SCAN's.", "With spin–orbit coupling a gap in r²SCAN+rVV10 is usually too narrow, so it needn't be nearer the real one than the gap without.", "The ground state's values with spin–orbit coupling are our DFT code's without it, plus the changes that VASP finds in r²SCAN, since our DFT code can't add it with our PAW files that hold 4f electrons in the core."], "caution": "Some of these results are doubtful; see the notes after them.", "structure": {"cell": {"a": 8.174, "c": 22.815}, "sites": [["Rb", "3a", 0, 0, 0], ["Rb", "9e", 0.5, 0, 0], ["Tb", "9d", 0.5, 0, 0.5], ["Np", "3b", 0, 0, 0.5], ["S", "6c", 0, 0, 0.2315], ["S", "18h", 0.1641, 0.8359, 0.1016]], "relaxed_in": "r²SCAN+rVV10", "starting_structure": "a calculated one from the Alexandria database"}, "values": {"magnetic_order_without_4f_moments": "ferromagnetic", "kind_of_order_is_decided_in_this_method": false, "net_moment_without_4f_moments_μB_per_formula_unit": 4.0, "magnetisation_without_4f_moments_T": 0.11, "site_moments_without_4f_moments_μB": {"Np": 3.62}, "with_spin_orbit": {"sizes_of_spin_moments_without_4f_moments_μB": {"Np": 3.51}, "net_spin_moment_without_4f_moments_μB_per_formula_unit": 3.87}, "without_it_on_the_same_k_points": {"sizes_of_spin_moments_without_4f_moments_μB": {"Np": 3.61}, "net_spin_moment_without_4f_moments_μB_per_formula_unit": 4.0}, "list_of_orders": [{"order": "spins opposed in none of the Np–Np pairs at 8.17 Å and all at 8.95 Å", "energy_meV_per_magnetic_atom": -467}, {"order": "spins opposed in 2/3 of the Np–Np pairs at 8.17 Å and 1/3 at 8.95 Å", "energy_meV_per_magnetic_atom": -460}, {"order": "spins opposed in 2/3 of the Np–Np pairs at 8.17 Å and 2/3 at 8.95 Å", "energy_meV_per_magnetic_atom": -458}, {"order": "parallel spins", "energy_meV_per_magnetic_atom": 0}]}, "ground_state": {"method": "r²SCAN+rVV10", "program": "our DFT code", "energy_above_hull_meV_per_atom": 1}, "notes_on_the_results": {"notes": ["By their coarse meshes of k-points, the list's energies can be several meV off.", "The magnetic order is undecided, since the lowest states are too close to rank with confidence. One of them has opposed spins and no net moment, and the values are for another.", "This is the lowest state found from four collinear starts. The list's distances and energies, per Np, are from rougher runs with fewer k-points, on the structure relaxed from parallel spins. With the full k-points, and relaxed only where that promised a gain, the best other state lies within 0.1 meV per Np of it.", "The rougher runs and the final ones disagree by far more than their k-points explain, so they probably reached different fillings of the orbitals. So the differences from parallel spins in the list aren't couplings of the spins, and the order is in doubt.", "The ground state's band edges weren't searched for again with spin–orbit coupling, so its gap with that may be too wide."]}}